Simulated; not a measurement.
{"formula": "AcSnH", "space_group": "Cmcm", "property": "electric field gradients and quadrupole couplings", "method": {"name": "r²SCAN", "program": "dft", "known_error": "In our tests on 74 crystals, 83 quadrupole couplings of various elements lay typically 10% from the measured ones, and within 25% four times in five, though small ones can be far off."}, "notes": ["The gradients are for atoms at rest. Vzz is the tensor's principal value of largest size. A coupling is the size of eQVzz/h, for the isotope's tabulated quadrupole moment Q (Stone, IAEA, INDC(NDS)-0833, 2021).", "Spin–orbit coupling is left out, which can move the gradients at and beside Sn. In our tests it moved some heavy elements' by next to nothing, and Bi's in Bi₂Se₃ by over half.", "We haven't compared a gradient at Ac with measurement, so the known error doesn't cover it.", "Our tests had no ²H."], "caution": "Some of these results are doubtful; see the notes after them.", "structure": {"cell": {"a": 4.722, "b": 13.069, "c": 4.565}, "sites": [["Ac", "4c", 0, 0.1542, 0.25], ["Sn", "4c", 0, 0.4328, 0.25], ["H", "4c", 0, 0.742, 0.25]], "relaxed_in": "r²SCAN", "starting_structure": "a calculated one from the Alexandria database"}, "values": {"sites": {"Ac": {"Vzz_1e21_V_per_m2": 7.13, "asymmetry": 0.87}, "Sn": {"Vzz_1e21_V_per_m2": -16.7, "asymmetry": 0.44}, "H": {"Vzz_1e21_V_per_m2": -0.12, "asymmetry": 0.41, "Vzz_axis": "along b", "isotope": "2H", "quadrupole_coupling_size_MHz": 0.0083, "highest_NQR_line_MHz": 0.0071}}}, "ground_state": {"method": "r²SCAN", "program": "dft", "energy_above_hull_meV_per_atom": 0, "magnetic_order": "none"}, "notes_on_the_results": {"notes": ["At Ac and Sn, a coarser mesh of k-points may change the gradient by up to a quarter, or by 0.04 × 10²¹ V/m² where it is small.", "Where the asymmetry is near 1, Vzz's sign and axis say little."]}, "run_times": {"this_property": ["r²SCAN single point with electric field gradients, 2 runs (6 atoms): 13 s (1,408 k-points) and 27 s (3,000 k-points) on 16 vCPUs (Intel Xeon)."]}}